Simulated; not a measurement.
{"formula": "Hf2FePtBi2", "space_group": "I-42d", "property": "relaxed structure and formation energy", "method": {"name": "r²SCAN", "program": "dft", "known_error": "On compounds other than oxides and halides in our tests, it missed measured formation enthalpies by 0.06 eV per atom and volumes by 1.6% on average. Its competing phases and elements may have used any of our builds. Put on one zero, their energies agreed within 0.13 meV per atom in nine of ten, but about one magnetic run in fifty ended in another state."}, "notes": ["A learned potential took the relaxation's first steps, and DFT finished it. No distortion of lower symmetry was looked for, except any that an order of spins or orbitals brings, so the crystal may be unstable against one.", "The values with spin–orbit coupling rest on a further run, with no atom moved. All the others leave it out. In our tests on four compounds of Pb, formation energies lay 0.12 eV per atom below measured enthalpies on average without the coupling, and 0.03 below with it.", "The hull is built from a list of measured and predicted phases of these elements, in the same method. Most of those were relaxed by a learned potential and then loosely by DFT, which in a few left the potential's cell as it was.", "In our tests the cohesive energies of 22 transition metals missed by 0.4 eV per atom on average, and a compound carries its elements' errors in proportion.", "Without spin–orbit coupling, which lowers free atoms of Tl, Pb, Bi and Po, the cohesive energy is too high.", "Our list of phases has no other structure of this formula, so none was compared.", "r²SCAN puts the magnetic metals Cr, Fe and Co too low in energy beside many of their compounds, so one that has been made can seem unstable, most of all where that element is among its competing phases. In our tests, the formation energies of CoSb, Co₂P, Zr₂Co, HfCo₂, FeGe, FeSi and Cr₃Si lay about 0.1 to 0.2 eV per atom above measured ones, but those of Pt's alloys with Cr or Fe (CrPt₃, FePt, FePt₃ and Fe₃Pt) lay about as far below.", "Without spin–orbit coupling, the gap in r²SCAN of a compound of Pb, Bi or Po can be far wider than the real one, as it is in PbTe and Bi₂Te₃."], "caution": "Some of these results are doubtful; see the notes after them.", "structure": {"cell": {"a": 6.345, "c": 12.552}, "sites": [["Hf", "8d", 0.2452, 0.25, 0.125], ["Fe", "4a", 0, 0, 0], ["Pt", "4b", 0, 0, 0.5], ["Bi", "8d", 0.773, 0.25, 0.125]], "relaxed_in": "r²SCAN", "before_relaxation": {"source": "a calculated one from the Open Quantum Materials Database", "space_group": "I-42d", "cell": {"a": 6.328, "c": 12.522}, "sites": [["Hf", "8d", 0.2461, 0.25, 0.125], ["Fe", "4a", 0, 0, 0], ["Pt", "4b", 0, 0, 0.5], ["Bi", "8d", 0.7727, 0.25, 0.125]]}}, "values": {"formation_energy_eV_per_atom": -0.404, "energy_above_hull_meV_per_atom": 111, "cohesive_energy_eV_per_atom": 5.01, "band_gap_eV": 0.33, "gap_is_direct": false, "least_direct_gap_eV": 0.36, "density_g_per_cm3": 13.48, "volume_Å3_per_atom": 21.06, "magnetic_order": "none", "formation_energy_with_spin_orbit_eV_per_atom": -0.352, "band_gap_with_spin_orbit_eV": 0.34, "least_direct_gap_with_spin_orbit_eV": 0.35, "dimensions_of_bonding": 3, "is_polar": false, "nearest_neighbours_Å": {"Fe–Bi": 2.66, "Hf–Fe": 2.72, "Hf–Pt": 2.76}, "neighbours": {"Hf": "2 Fe at 2.72 Å, 2 Pt at 2.76 Å and 6 Bi at 3.00 to 3.35 Å", "Fe": "4 Bi at 2.66 Å and 4 Hf at 2.72 Å", "Pt": "4 Hf at 2.76 Å and 4 Bi at 2.82 Å", "Bi": "2 Fe at 2.66 Å, 2 Pt at 2.82 Å and 6 Hf at 3.00 to 3.35 Å"}, "lowest_mixture_of_other_formulas": [{"formula": "HfPt", "space_group": "Cmcm", "share_of_atoms": 0.333, "formation_energy_eV_per_atom": -1.221, "structure_is_from": "the Materials Project"}, {"formula": "HfFe2", "space_group": "Fd-3m", "share_of_atoms": 0.25, "formation_energy_eV_per_atom": -0.256, "structure_is_from": "the Materials Project"}, {"formula": "Bi", "share_of_atoms": 0.24}, {"formula": "Hf8Bi9", "space_group": "P4/nmm", "share_of_atoms": 0.177, "formation_energy_eV_per_atom": -0.245, "structure_is_by_analogy": true}], "energy_above_that_mixture_meV_per_atom": 111}, "notes_on_the_results": {"notes": ["With a gap as narrow as this crystal's, r²SCAN can put the wrong valley lowest, as it does in Ge.", "The formation energy is relative to hcp Hf, ferromagnetic bcc Fe, fcc Pt and rhombohedral Bi.", "No lower state came from starting with parallel or opposed spins.", "The band gap is indirect, from the zone-boundary point k = (0.5, 0.5, 0) to Γ. The least direct gap lies at Γ. Here k is in the reciprocal axes of the conventional cell.", "Spin–orbit coupling changes the gap by at most a third, and on average narrows the direct gaps by under a third of the least one, so the bands are taken not to be inverted by it."]}, "run_times": {"relaxation_and_ground_state": ["The learned potential PET-OMat, first guess at the structure, which DFT may not use (12 atoms): 9 s on 4 vCPUs (AMD EPYC).", "r²SCAN single point, 6 runs (12 atoms): from 15 s (75 k-points) to 34 s (6×6×6 k-mesh) on 4 vCPUs (AMD EPYC), summing to 2.3 min.", "r²SCAN single point, 5 runs (spin-polarised): from 12 s (12 atoms, 147 k-points, light settings) to 61 s (24 atoms, 108 k-points, light settings) on 16 vCPUs (AMD EPYC), summing to 3.9 min.", "r²SCAN relaxation (12 atoms, 75 k-points, 5 steps): 26 s on 4 vCPUs (AMD EPYC).", "r²SCAN relaxation, 3 runs (spin-polarised): from 39 s (12 atoms, 147 k-points, 7 steps) to 3.6 min (24 atoms, 72 k-points, 10 steps) on 16 vCPUs (AMD EPYC), summing to 4.9 min.", "r²SCAN single point, 3 runs (12 atoms, spin-polarised, light settings): from 96 s (144 k-points) to 2.8 min (6×6×6 k-mesh) on 4 vCPUs (AMD EPYC), summing to 6.2 min.", "r²SCAN single point with band energies (12 atoms, 5×5×5 k-mesh, bands at 62 k-points): 20 s on 16 vCPUs (AMD EPYC).", "r²SCAN single point with band energies, 2 runs (12 atoms, 5×5×5 k-mesh): 16 s (bands at 7 k-points) and 23 s (bands at 3 k-points) on 4 vCPUs (AMD EPYC).", "r²SCAN+SOC single point with band energies, 2 runs (12 atoms, 75 k-points): 17 s (bands at 9 k-points) and 28 s (with a search for the band edges over many further k-points) on 16 vCPUs (AMD EPYC).", "Together these used 3.3 vCPU-hours."]}}